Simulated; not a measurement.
{"formula": "Ra2In2O5", "space_group": "Ima2", "property": "point defect", "of": {"defect": "Cl on O's site", "site": ["O", "8c", 0.1366, 0.0491, 0.4784]}, "method": {"name": "HSE06 supercell at one k-point, with the atoms held where r²SCAN left them after a search in PBEsol, and corrected for its size", "program": "VASP 6.6.1, with our DFT code for the band gap and the permittivities, and pydefect 0.10.1 for the correction", "known_error": "Twenty donors' levels were 0.13 eV from measured ones on average, but the eight deeper than 0.1 eV were 0.3 off and the worst 1.2."}, "notes": ["VASP then ran HSE06 on three of the defect's structures and on the perfect cell, with the atoms held. Those are the states that were stable in r²SCAN or might become so, and the hybrid hasn't tested any other charge. The valence-band top is the perfect cell's highest level, moved by r²SCAN's step from its k-point to the true top, and the gap of 1.9 eV is HSE06's by our DFT code. These values leave out spin–orbit coupling, which hardly changes the ground state's gap.", "Only the nearest neighbours are listed, so longer bonds may be left out.", "A shallow level's depth isn't the hybrid's own, since the model takes its mass and permittivity from the study in r²SCAN.", "The remaining notes are on the crystal's structure and ground state.", "Nearly all the compounds of Ra from which the hull is built are copies of like elements' compounds, so a missing competing phase is likelier than usual.", "The gap of an oxide of Zn, Cd, In or tetravalent Sn in r²SCAN is often half the real one."], "caution": "Some of these results are doubtful; see the notes after them.", "values": {"host_band_gap_eV": 1.89, "stable_charges": [1, 0], "transition_levels": [{"charges": "+1/0", "above_valence_band_eV": 1.87, "below_conduction_band_eV": 0.01, "kind": "shallow donor"}]}, "structure": {"cell": {"a": 16.945, "b": 6.203, "c": 6.092}, "sites": [["Ra", "8c", 0.1112, 0.0101, 0], ["In", "4a", 0, 0, 0.4961], ["In", "4b", 0.25, 0.5599, 0.0163], ["O", "4b", 0.25, 0.6521, 0.3433], ["O", "8c", 0.0064, 0.7459, 0.2497], ["O", "8c", 0.1366, 0.0491, 0.4784]], "relaxed_in": "r²SCAN", "starting_structure": "a guess, made by putting other elements into another crystal's structure, with its cell estimated from like compounds, by learned potentials and a fit to DFT's volumes"}, "ground_state": {"method": "r²SCAN", "program": "our DFT code", "energy_above_hull_meV_per_atom": 10, "magnetic_order": "none"}, "notes_on_the_results": {"notes": ["Charges from +1 to −1 were calculated, in a supercell of 72 atoms whose images lie 9.5 Å apart. There, at one mean-value k-point, away from Γ, VASP relaxed 13 defect structures with PBEsol, and then, with r²SCAN, the best at each charge that the defect held. A relaxation stops, often at its first step in the second functional, once it is predicted to gain under 4 meV more in the first or 8 meV in the second, and that gain is counted. One that runs out of steps may have up to 50 meV left. The size correction (after Kumagai and Oba) uses a static permittivity of 13.5 to 16.4 by axis. Of three sites it is on the one that is lowest at a charge of +1, by 0.84 and 1.06 eV in PBEsol. Its other charges were started only there, and on another site its levels may differ.", "As the Fermi level rises through the gap, the defect's charge goes from +1 to 0. (+1/0) is shallow: no deeper state of its electron was found, and a hydrogen-like model with a calculated band mass of 0.23 free-electron masses binds it by roughly 0.015 eV. No negative state was found to be stable in the gap (though the crossing (+1/−1) lies only 0.42 eV inside the conduction band).", "Counting from the valence-band top, the study from r²SCAN's energies, in the same gap, has (+1/0) shallow, about 0.015 eV from the conduction-band bottom by a hydrogen-like model.", "At a charge of +1, it has 2 In at 2.43 to 2.86 Å and 3 Ra at 3.03 to 3.37 Å, where O had 2 In at 2.05 to 2.34 Å and 3 Ra at 2.77 to 3.22 Å, and lies 0.3 Å off the site.", "In HSE06 some of the charge is in a band at a charge of 0, so that state is left out.", "At a charge of −1 the extra electrons spread widely from each of the search's usual starting structures that settled in PBEsol, whose conduction band lies too low. So four distorted starting structures were relaxed again at a k-point where that band lies 0.81 eV higher. The lowest structure that kept those electrons localised was relaxed in r²SCAN at the usual k-point, and kept them there too.", "These further numbers aren't settled. A state at a charge of 0 isn't counted, since some of the charge is in a band. If it is counted, then by HSE06's own states, at +1, 0 and −1, (+1/0) lies 0.66 eV inside the conduction band. The energy of so spread an electron depends on the cell. At its one k-point, the perfect crystal's lowest empty level lies 0.82 eV above the conduction-band bottom, and the electron gains up to 0.10 eV by exchange with itself."]}, "run_times": {"this_property": ["Our DFT code, r²SCAN single point (18 atoms, 32 k-points): 44 s on 4 vCPUs (Intel Xeon).", "Our DFT code, HSE06 single point with band energies (18 atoms, 32 k-points, bands at 1 k-point): 2.8 min on 32 vCPUs (Intel Xeon).", "Our DFT code, r²SCAN single point with band energies (18 atoms, 64 k-points, bands at 4 k-points): 84 s on 4 vCPUs (Intel Xeon).", "Our DFT code, r²SCAN DFPT Γ-point phonons, permittivity and Born charges with their ground state (18 atoms, 75 k-points, 192-point k-mesh for the field's response in a reduced basis): 44 min on 16 vCPUs (Intel Xeon).", "pydefect, finite-size charge corrections, 15 runs: 2 to 3 s each on 4 vCPUs, summing to 40 s.", "Its runs, timed or not, include those on the perfect crystal, and the semilocal search for the defect's structures."]}}